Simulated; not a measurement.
{"formula": "AuTeSe4", "space_group": "C2/m", "property": "one free layer's structure and bands, and the energy to peel it off the crystal", "method": {"name": "r²SCAN+rVV10", "program": "dft", "known_error": "In our tests its exfoliation energies lay within the wide scatter of measurements for three crystals and 35% under the one measurement for a fourth, and of gapless layers only graphene has been compared, whose work function it put 0.3 eV too low."}, "notes": ["The layer's values leave out spin–orbit coupling.", "The shortest contact between the crystal's layers is Se–Se.", "The layer was relaxed with about 14 Å of vacuum between its images, keeping its symmetry, and wasn't tested for distortions or unstable vibrations. Its cell is converged to about 0.3% by its stress, with any steps made between relaxations in fixed cells.", "The space group and the ground state are the bulk crystal's, as are the sizes of the errors in the later notes, though their warnings about the method hold for the layer too."], "caution": "Some of these results are doubtful; see the notes after them.", "values": {"exfoliation_energy_meV_per_Å2": 21.6, "exfoliation_energy_meV_per_atom": 144, "exfoliation_energy_from_a_better_stacking_meV_per_Å2": 23.1, "layer_band_gap_eV": 0.0, "layer_states_at_fermi_level_per_eV_per_atom": 0.32, "layer_work_function_eV": 4.76, "layer_magnetic_order": "none", "layer_thickness_between_outermost_nuclei_Å": 2.36, "layer_strain_when_freed_percent": {"least": -1.1, "greatest": 1.1}, "layer_spacing_in_the_crystal_Å": 3.85, "shortest_contact_between_layers_Å": 3.27}, "structure": {"free_layer": {"layer_group_in_its_standard_setting": "p2/m11", "cell": {"a": 3.887, "b": 10.304, "gamma": 90.0}, "columns": ["element", "x", "y", "height_Å"], "atoms": [["Au", 0.0, 0.0, 0.0], ["Te", 0.0, 0.5, 0.0], ["Se", 0.5, 0.6623, -1.18], ["Se", 0.5, 0.1559, -0.288], ["Se", 0.5, 0.8441, 0.288], ["Se", 0.5, 0.3377, 1.18]], "relaxed_in": "r²SCAN+rVV10"}, "bulk_crystal": {"cell": {"a": 12.603, "b": 3.845, "c": 7.713, "beta": 124.34}, "sites": [["Au", "2a", 0, 0, 0], ["Te", "2d", 0, 0.5, 0.5], ["Se", "4i", 0.1712, 0, 0.7929], ["Se", "4i", 0.3497, 0, 0.7586]], "relaxed_in": "r²SCAN+rVV10", "starting_structure": "a calculated one from the Alexandria database"}}, "ground_state": {"method": "r²SCAN+rVV10", "program": "dft", "energy_above_hull_meV_per_atom": 104, "magnetic_order": "none"}, "notes_on_the_results": {"notes": ["By an estimate from runs of rigid layers, the crystal would gain 1.5 meV/Å² by sliding its layers to another stacking."]}, "run_times": {"this_property": ["r²SCAN+rVV10 single point, 14 runs (6 atoms): from 9 s (90 k-points, spin-polarised, cell with vacuum) to 35 s (1,530 k-points) on 16 vCPUs, summing to 4.2 min.", "r²SCAN+rVV10 single point, 2 runs (6 atoms, cell with vacuum): 19 s (84 k-points) and 42 s (90 k-points) on 4 vCPUs.", "r²SCAN+rVV10 relaxation in a fixed cell, 4 runs (6 atoms, 90 k-points, cell with vacuum): from 10 s to 25 s (both of those: 5 steps) on 16 vCPUs, summing to 59 s.", "r²SCAN+rVV10 single point with band energies (6 atoms, 84 k-points, bands at 132 k-points, cell with vacuum): 9 s on 16 vCPUs (AMD EPYC).", "Together these used 90 vCPU-minutes."]}}